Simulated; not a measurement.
{"material": "amorphous Hf₀.₉Nb₀.₁O₂.₀₅ on GaN", "family": "amorphous insulators on GaN and silicon carbide", "design": {"channel": "GaN", "host": "Hf", "guest": "Nb", "share": 0.1, "nitrogen": 0}, "what": "band alignment of amorphous Hf₀.₉Nb₀.₁O₂.₀₅ on GaN(0001)", "method": "The line-up is the mean of 10 stacks in r²SCAN, and the insulator's edges are the median of 6 vibrating cells in dielectric-dependent PBE0. All were quenched with the learned potential PET-MAD. The channel's edges are HSE06's, with spin–orbit coupling. The code is our DFT code, but for the channel's lattice and spin–orbit shift and the permittivity, which are VASP's. The interfaces are abrupt, with no interlayer. A stack has a gap if r²SCAN gives it over 0.3 eV at its one k-point. The others are averaged in, and the barriers are unsound if they are the majority. The optical permittivity is from r²SCAN in VASP.", "check_against_measurements": {"summary": "Barriers for holes were compared with 18 photoemission values from three groups, mostly of simple oxides on GaN. A change of insulator within one group's values was 0.63 eV off, against 1.03 eV for predicting no change, but among the metal oxides alone it was hardly better than predicting no change. Barriers for electrons failed the same check (1.6 eV off, no better than no change), and oxynitrides, the interface's own dipole and the other properties are unchecked.", "properties": {"barrier for holes": {"bar": "missed, with an error in a change of 0.63 eV, where 0.5 was allowed and predicting no change gives 1.03", "least_change_taken_as_resolved": "0.65 eV"}}, "failed": {"barrier for electrons": "an error in a change of 1.63 eV, against a bar of 0.50 and 1.60 for predicting no change"}}, "known_limit": "Against 12 measured cases on GaN and SiC, ten of this method's conduction edges were within about 0.8 eV, as often high as low. MgO's was about 3 eV too low, and that of an oxide of Al and Ti 1.5 eV too high. So a change in the barrier for electrons between insulators was no better than predicting none.", "caveats": ["By our own rule, a cell is partly crystallised if its cations' strongest Bragg peak is over half a perfect crystal's. Glassy ones have 0.15 to 0.4 of it, and some lie between.", "The hybrid's gaps of these glasses can miss those of real films by about 2 eV either way. Silica's is 9.9 eV against a measured 8.9 (Afanas'ev and Stesmans, 2000), and MgO's barriers on GaN are 2.3 eV for holes and 0.1 for electrons, against a measured 1.2 and 2.8 (Supardan and colleagues, 2019)."], "against_photoemission": "This very pair wasn't compared. In the check's HfO₂ on GaN, the barrier for holes is 0.31 eV above the median of 2 series of measurements (whose values span 1.3 eV). This design may miss by another amount.", "percent_of_stacks_with_a_gap": 100.0, "channel_gap_ev": 3.154, "values": {"electron_barrier_ev": 1.754, "hole_barrier_ev": 0.975, "insulator_gap_ev": 5.883, "density_g_cm3": 8.284, "optical_permittivity": 4.141}, "standard_errors_of_sampling": {"electron_barrier_ev": 0.093, "hole_barrier_ev": 0.072, "insulator_gap_ev": 0.097, "density_g_cm3": 0.138, "optical_permittivity": 0.08}, "partly_crystallised_but_counted_with_the_rest": {"stacks": "1 of 10", "cells_of_the_glass": "0 of 6"}, "definitions": "The barrier for holes is the channel's valence edge less the insulator's, and that for electrons is the insulator's conduction edge less the channel's. By our own rule, the glass's valence edge passes over one filled level for every 20 anions, which in oxides usually puts it 0.2 to 0.7 eV under the highest, and with nitrogen can put it further. Its conduction edge passes over up to as many empty levels that are spread over fewer than ten atoms.", "run_times": ["r²SCAN and HSE06 on the channel's crystal in our DFT code (4 atoms): 11 s on 16 vCPUs (Intel Xeon).", "melt, quench and vibrations of the glass with PET-MAD, 6 runs (110 atoms): 1,547 to 1,748 s each on 4 vCPUs (AMD EPYC).", "r²SCAN relaxation of the glass in our DFT code, 6 runs (110 atoms): 543 to 1,457 s each on 16 vCPUs (Intel Xeon).", "levels of the glass in our DFT code, once with HSE06 and twice with dielectric-dependent PBE0, 6 runs (110 atoms): 823 to 1,585 s each on 16 vCPUs (Intel Xeon).", "melt and quench of the insulator on the channel with PET-MAD, 10 runs (287 atoms): 1,143 to 1,571 s each on 16 vCPUs (AMD EPYC).", "r²SCAN relaxation of the stack in our DFT code, 10 runs (377 atoms): 505 to 2,061 s each on 16 vCPUs (Intel Xeon)."]}